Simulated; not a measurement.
{"formula": "BaEuAg2Se2F2", "space_group": "P4mm", "property": "orbital make-up of the electronic states", "method": {"name": "r²SCAN, with Löwdin's projections of the states", "program": "our DFT code", "known_error": "In our tests on 61 crystals, our DFT code and VASP agreed within 0.05 eV on a centre and 1 point on a share nine times in ten, but another choice of orbitals often changes a share by 10 to 60% of itself, and typically moves a centre by 0.1 eV, or by 0.3 for an early metal's d and 0.7 for a metal's p."}, "notes": ["Our DFT code projects the states on free atoms' orbitals, made orthogonal by Löwdin's method, and our own script averages over energy, so counts and shares are approximate.", "A shell's centre is the mean energy of the middle 80% of its filled states, over all its element's atoms, and its marks are the means around their 10% and 90% points. Its count includes its share of the bonds, so a formally empty shell has one too.", "What a shell has below the lowest energy that is counted, as in the 2s bands of N, O and F, is left out, so its count can be short.", "Energies are from the Fermi level, and states are counted down to −12 eV, or −17 for Ba 5p. A shell may have gaps between its marks, so its centre is a mean and needn't be a level. Weight in a distant band can pull a mark far out, and the centre too.", "Densities of states are of both spins, and are converged to about 5%, except beside narrow peaks and in dips. Those at the Fermi level are averaged over about 0.1 eV, so beside a steep edge they take in its tail.", "The rest of the states lies in shells that aren't named, such as most elements' outer s, or in no orbital, as between the atoms. Most metals' empty p shells aren't projected on, so their neighbours' counts and shares take in part of that weight.", "The empty d shell of Ba is projected on for the shares, and not for the counts.", "The d shells of Ba and Eu are wide enough to take in part of the neighbours' states, so their weight in the filled states and at the Fermi level can be too high.", "These states are calculated without spin–orbit coupling, which would split Ba 5p, Eu 4f and Se 4p.", "The remaining notes are on the crystal's structure and ground state.", "r²SCAN can make the volume of a compound of divalent Eu 5% too small.", "r²SCAN can choose the wrong magnetic order in a metal."], "caution": "The crystal's structure or ground state is in some doubt; see the notes after the results.", "values": {"filled_shells": {"Ag 4d": {"electrons_per_atom": 9.9, "centre_eV": -5.37, "lower_mark_eV": -6.3, "upper_mark_eV": -3.6}, "Ba 5p": {"electrons_per_atom": 5.9, "centre_eV": -14.2, "lower_mark_eV": -14.9, "upper_mark_eV": -12.9}, "Eu 5d": {"electrons_per_atom": 0.8, "centre_eV": -5.49, "lower_mark_eV": -7.4, "upper_mark_eV": -2.4}, "Eu 4f": {"electrons_per_atom": 6.9, "centre_eV": -0.12, "lower_mark_eV": -0.2, "upper_mark_eV": 0.0}, "Se 4p": {"electrons_per_atom": 4.9, "centre_eV": -3.99, "lower_mark_eV": -6.3, "upper_mark_eV": -2.4}, "F 2p": {"electrons_per_atom": 5.6, "centre_eV": -6.99, "lower_mark_eV": -7.4, "upper_mark_eV": -6.4}}, "states_at_the_fermi_level_per_eV_per_atom": null, "mean_states_per_eV_per_atom_in_ranges_from_the_fermi_level": {"−1.5 to 0 eV": 0.58, "−0.3 to 0 eV": 2.92, "0 to 0.3 eV": 0.03, "0 to 1.5 eV": 0.22}, "shares_at_the_fermi_level_percent": {"Eu 4f": 98, "Se 4p": 1, "the rest": 1}, "states_at_the_fermi_level_per_eV_per_atom_of_its_element": null}, "structure": {"cell": {"a": 4.233, "c": 9.423}, "sites": [["Ag", "2c", 0.5, 0, 0], ["Ba", "1a", 0, 0, 0.3541], ["Eu", "1b", 0.5, 0.5, 0.6656], ["Se", "1a", 0, 0, 0.8103], ["Se", "1b", 0.5, 0.5, 0.1925], ["F", "2c", 0.5, 0, 0.5225]], "relaxed_in": "r²SCAN", "starting_structure": "a calculated one from the Open Quantum Materials Database"}, "ground_state": {"method": "r²SCAN", "program": "our DFT code", "energy_above_hull_meV_per_atom": 20, "magnetic_order": "ferromagnetic", "kind_of_order_is_decided_in_this_method": false}, "notes_on_the_results": {"notes": ["No value is given for the states at the Fermi level, since the states vary too steeply with energy there for an average to describe them.", "Within 1.5 eV of the Fermi level the density of states, per eV and atom and averaged over about 0.1 eV, is highest (3.94) at −0.10 eV. It stays above half of that from −0.23 to −0.03 eV. Unaveraged, it is under 0.002, as in a gap or a very light band, from about −1.77 to −0.22 eV.", "The remaining notes are on the crystal's structure and ground state.", "The magnetic order is undecided, since the lowest states are too close to rank with confidence.", "r²SCAN puts europium's filled 4f states too high, which often closes a gap, and then makes its magnetic order unreliable. In that functional the crystal's electrons nearly fill whole bands, so the real one may well be a semiconductor."]}, "run_times": {"this_property": ["Our DFT code, r²SCAN single point with density of states, 2 runs (8 atoms, 324 k-points, 1,792-point k-mesh for the density of states, spin-polarised): 78 s to 1.7 min each on 16 vCPUs (Intel Xeon).", "Of these, the runs added for the analysis of the shells (methods run: r²SCAN) used 21 vCPU-minutes.", "Of these, the runs added for the analysis of the Fermi level (methods run: r²SCAN) used 27 vCPU-minutes.", "A calculation may also rest on runs that weren't added for it."]}}